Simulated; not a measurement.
{"formula": "BaSn2O2(OH)2", "space_group": "P2_1/m", "property": "large polarons", "method": {"name": "r²SCAN+rVV10, by Fröhlich's model and Feynman's solution of it, from the band masses, the Born charges and the vibrations at Γ, with the response to a field in r²SCAN", "program": "dft", "known_error": "In our tests on six simple semiconductors and halides, the electrons' coupling lay within 20% of the value that follows from measurements in five (listed by Devreese, arXiv:cond-mat/0004497) and was half of it in CuCl (whose measured phonon we took from memory), and holes, edges of d or f bands and compounds of Pb, Bi or Po weren't tested."}, "notes": ["Spin–orbit coupling is left out. Where an edge is made of the levels of Sn, other than s levels, it can change that carrier's mass severalfold, and the other values change with the mass.", "Masses are in electron masses, at the polar phonons' energy from each band edge, and α is the Fröhlich coupling. The model leaves out short-range forces, which can trap a carrier whatever its α.", "Here k is in the reciprocal vectors of the cell that is given.", "The remaining notes are on the crystal's structure and ground state.", "The gap in r²SCAN+rVV10 is typically 20 to 30% too narrow, by our tests."], "structure": {"cell": {"a": 7.181, "b": 5.731, "c": 7.514, "beta": 108.46}, "sites": [["Ba", "2e", 0.191, 0.25, 0.4351], ["Sn", "2e", 0.0873, 0.25, 0.8927], ["Sn", "2e", 0.6475, 0.25, 0.1425], ["O", "2e", 0.5289, 0.25, 0.3593], ["O", "2e", 0.7942, 0.25, 0.7081], ["O", "4f", 0.1466, 0.5013, 0.7247], ["H", "2e", 0.6348, 0.25, 0.4805], ["H", "2e", 0.7042, 0.25, 0.7808]], "relaxed_in": "r²SCAN+rVV10", "starting_structure": "a measured one from the Crystallography Open Database"}, "values": {"electron_frohlich_coupling": 2.42, "electron_polaron_binding_meV": 93, "electron_polaron_mass_m_e": 1.3, "hole_frohlich_coupling": 3.99, "hole_polaron_binding_meV": 162, "hole_polaron_mass_m_e": null, "mean_longitudinal_polar_phonon_meV": 37}, "ground_state": {"method": "r²SCAN+rVV10", "program": "dft", "energy_above_hull_meV_per_atom": 30, "magnetic_order": "none"}, "notes_on_the_results": {"notes": ["ε∞ is 4.34 and ε₀ is 10.1, and 1/ε∞ − 1/ε₀, as a mean over directions, is 0.127. The longitudinal polar modes that screen most lie between 9 and 79 meV. One mean stands for them only roughly.", "Electrons, at a point near k = (0, 0.36, 0.49): the conductivity mass is 0.79, and α uses ⟨√m⟩² = 0.81. Summed over the polar modes, α is 2.42, and with a mean phonon of 37 meV the length √(ħ/2mω) is 11.3 Å. The polaron is bound by 92.9 meV, and its mass is 1.3.", "Holes, at Γ: the conductivity mass is 1.8, and α uses ⟨√m⟩² = 2.3. Summed over the polar modes, α is 3.99, and with a mean phonon of 38 meV the length √(ħ/2mω) is 6.5 Å. The polaron is bound by 162 meV, and its mass is 6.1. With the band's anisotropy, the coupling adds to the polaron's mass, to first order, as α = 5.05 would in a round band. By direction and band, the masses run from about 1.2 to 10 or more, so one mass stands for them only roughly. The band is no ellipsoid, and by a rough estimate its warping could change the polaron's mass by over a fifth. So the polaron's mass counts as no value.", "Each band within 0.12 eV of an edge is calculated out to 0.4 Å⁻¹ from it, and interpolated smoothly between the calculated directions. The conductivity mass is from the carriers' mean squared speed in those bands, by Boltzmann's weights. Their kT is set to two fifths of the phonons' energy, so that a parabolic band's current would be carried at that energy.", "For the coupling and the range of masses, a band is taken as a parabola in each direction, which understates α and the polaron's mass where it flattens further out. Where it doesn't reach the phonons' energy, the parabola is fitted where it comes nearest to that, and is rough. In the coupling, a split-off band counts by its Boltzmann factor at 300 K, or is left out if it's over 0.04 eV away and flat in some direction. A polaron's mass is the conductivity mass times the factor that Feynman's whole solution gives for the ellipsoid that best fits its band.", "The remaining notes are on the crystal's structure and ground state.", "The crystal's relaxation began in space group P2_1 with 18 atoms in the primitive cell, and ended within 0.03 Å of the higher symmetry of space group P2_1/m."]}, "run_times": {"this_property": ["r²SCAN+rVV10 finite-difference Γ-point phonons with their ground state (18 atoms, 60 k-points): 12 min on 16 vCPUs (Intel Xeon).", "r²SCAN DFPT permittivity and Born charges with their ground state (18 atoms, 60 k-points, further k-points of its own for the field's response): 28 s on 16 vCPUs (AMD EPYC).", "r²SCAN+rVV10 single point with band energies, 2 runs (18 atoms, 36 k-points): 24 s (bands at 105 k-points) and 47 s (bands at 393 k-points) on 16 vCPUs (Intel Xeon).", "r²SCAN+rVV10 single point with band energies, 2 runs (18 atoms, 36 k-points, bands at 1 k-point): 20 to 21 s each on 4 vCPUs (Intel Xeon).", "Together these used 3.7 vCPU-hours."]}}